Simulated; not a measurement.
{"property": "core-level binding energies and their shifts (XPS)", "surface": "bare Cu₂O(111)", "species": "NF3 (nitrogen trifluoride), after a reaction on the surface. It is split into NO (with O from the slab, with no bond to the surface) and 3 × F (bonded to the surface's Cu). Within the adsorbate 3 F–N bonds opened. Within the slab 4 Cu–O bonds opened.", "structure_from": "r²SCAN+rVV10 in our DFT code relaxed it, after a search with a learned potential. That search was for the whole adsorbate and met this product on the way, so other products may lie lower, and the barrier to it wasn't calculated. In that functional it lies at -3.66 eV from the clean slab and the free adsorbate.", "series": ["Core levels of the products of the adsorption of fluorinating gases on bare Cu₂O(111), changing the gas", "Core levels of the products of the adsorption of the compounds MF3 on bare Cu₂O(111), changing the central atom M", "Core levels of the products of the adsorption of NF3 on bare oxides, changing the oxide"], "slab": "The slab was cut from the bulk crystal, with 4 trilayers, of which the lowest 2 are held. Its back is bare and relaxed. Here its cell has 32 O, 64 Cu, N and 3 F in all, on 1.24 nm², which makes 0.81 of the added species per nm². This is the stoichiometric face, whose singly bonded Cu have sunk sideways, 1.6 Å from their sites, and move easily. A face without them may be more stable, and wasn't tried. The clean face is metastable, as a rearranged form of a slab of 96 atoms lies about 0.1 eV lower in r²SCAN+rVV10.", "definition": "A binding energy is the energy that takes one electron out of that atom's core shell, with the other electrons relaxed and the nuclei held, as in the main line of an X-ray photoelectron spectrum (XPS). It counts from the clean face's vacuum level, with the substrate's own lines held where they are on the clean face, as spectra are aligned in practice. A measured spectrum counts from the sample's Fermi level, and so lies several eV lower, so it's the distances between the lines here, the substrate's included, that compare with one. A shift is this line less the other, so that a positive one is a higher binding energy. Its initial-state part is the change in the depth of the shell's Kohn–Sham level without a hole, and its final-state part is the rest, which is negative where the hole is better screened. Satellites, multiplets and vibrations are left out.", "method": "Plane-wave PAW DFT in VASP 6.6.1, in r²SCAN, HSE06 and PBEsol, all on that one structure, with a cutoff of 450 eV, real-space projectors, Gaussian smearing of 0.05 eV, the Γ point, and the Coulomb kernel cut off across the vacuum. The PAW files are O, Cu, N_GW and F. Each energy is the difference of two self-consistent total energies, with and without the hole (ΔSCF). The hole is spherical and has no spin, and the rest of the core is frozen. The runs have no spin. The electron leaves the slab. Our own classical correction turns the thin slab, with a hole in every cell, into a thick solid with one hole. It treats the hole as a charge in a layered dielectric (after Komsa and Pasquarello, Phys. Rev. Lett. 110, 095505, 2013), whose permittivity is the slab's own answer to a field in r²SCAN. With a hole the bands' fillings are held, with few or no empty bands, so VASP's warnings of too few bands and of their order are expected. The energy is minimised until a step gains under 3 meV, or for at most 16 steps (twice, if those still gain over 30), in PBEsol from the ground state's orbitals, and then in each other functional from the last one's. That aims at the state which grows out of the ground state, though where the hole pulls an empty level down, electrons can drift into it. Charges are Bader's, from critic2, and count the hole's own. They're only a rough guide to a shift, since a hole makes its atom's basin swell, and the border between two atoms of one element moves easily. So a species' gain of Bader electrons overstates what the hole draws from the slab, most of all where its atom is bonded to the surface. A bond here is a distance within about 0.4 Å of the sum of two covalent radii.", "scale": "The calculation gives only differences, so each functional is made to match one measured line of each element, which no shift depends on: F 1s at 694.31 eV in HF gas (as given by Beach, 1985); N 1s at 405.52 eV in NH3 gas (as given by Jana and Herbert, 2023); O 1s at 539.9 eV in H2O gas (as given by Ozaki et al., 2016); Cu 2p3/2 at 932.7 eV from the Fermi level in copper (as given by the X-Ray Data Booklet), with HSE06 made to match r²SCAN on Cu(hfac)(vtms) gas instead. ", "known_errors": "Our lab check was on OH, water and small molecules on oxides, half of them on TiO₂. r²SCAN missed 14 measured shifts between two lines of one element in one sample by 0.30 eV on average, or 11% of their mean size (HSE06 by 0.31 eV and PBEsol by 0.29 eV), and by 1.1 at most, and had the right sign in 14 of the 14 of 0.2 eV or more. It missed 4 distances between lines of unlike elements by 0.34 eV on average, or 0.16% (HSE06 by 0.26 eV and PBEsol by 0.53 eV), and by 0.5 at most. That met our own marks. It had no case like this one, with such a species on this sort of substrate, so these values' errors may be larger. A transition metal's own line in a compound is less sure: r²SCAN missed 6 measured shifts of Ti, Cr, Fe and Co between gases by 0.45 eV on average, or 18% (HSE06 by 0.30 eV). The scale of Cu is set in a metallic crystal, and carries over to other materials less well. On such scales r²SCAN's binding energies of gases were off from measurements by -0.1 to +0.1 eV for Sn, -1.2 to -0.3 eV for Ti, -1.1 to -0.3 eV for Cr, +0.3 to +0.4 eV for Fe and +0.2 to +0.9 eV for Co (at most 0.3%), and no other element was tested. A distance between such a line and another element's has that error too, and shifts between like compounds should be surer. On the molecules by which we chose the PAW files, r²SCAN's shifts differed on average from those of all-electron PySCF, whose whole core relaxes, by 0.03 eV for F (3%; 8 molecules; 0.01 eV in the final-state part alone), 0.04 eV for N (1%; 8 molecules; 0.02 eV in the final-state part alone), 0.03 eV for O (2%; 8 molecules; 0.05 eV in the final-state part alone) and 0.09 eV for Cu (16%; 3 molecules; 0.10 eV in the final-state part alone). In tests on a few insulators and semiconductors, a line moved by 0.03 eV on average and 0.16 at most with the holes twice as far apart, at the same coverage (21 holes, in PBEsol); by 0.03 eV on average and 0.10 at most with a thicker slab (9 holes, in PBEsol); by 0.01 eV on average and 0.08 at most with a finer k-mesh (15 holes, in PBEsol); by 0.03 eV on average and 0.13 at most with a cutoff of 600 eV and exact projectors (9 holes, in r²SCAN). Between our thin slabs of one compound, the distance of the substrate's own lines from each other varies by up to about 0.4 eV (0.7 in SrTiO₃). No shift of a surface species from a free molecule was checked against measurements, and such a one also has the error of the face's vacuum level. The lines are for this coverage, and include the field of the species in the other cells. In three PBEsol tests outside metals, a quarter of the coverage moved a line by 0.14 to 0.37 eV, or 14 to 27% of the species' change to the vacuum level. A line also depends on its structure: bonds 0.02 Å shorter moved one molecule's Hf 4f by 0.22 eV.", "doubts_on_the_structure": ["Its slab is in a rearranged form, 0.1 eV below that of the clean face whose lines are given here, and its energy counts from that lower one."], "substrate": {"about": "Its own lines are of a hole on one atom near the clean slab's middle, which is only 4 Å under its outermost atoms, moved by their initial-state shifts to the mean of that element's atoms there.", "binding_energy_eV": {"Cu 2p3/2": {"r²SCAN": 937.39, "HSE06": 937.46, "PBEsol": 937.4}, "O 1s": {"r²SCAN": 535.73, "HSE06": 535.67, "PBEsol": 536.01}}, "standard_deviation_of_those_atoms'_levels_in_r²SCAN_eV": {"Cu": 0.1, "O": 0.0}, "electronic_permittivity_in_the_slab's_middle_in_r²SCAN": 12.8, "change_of_the_vacuum_level_from_the_clean_face's_in_r²SCAN_eV": 0.22}, "lines": [{"line": "F 1s", "atom": "F1", "which_is": "F, bonded to 2 Cu of the surface", "atoms_like_it_with_itself": 1, "bond_lengths_ang": {"surface Cu": [2.01, 2.03]}, "height_over_the_clean_face's_outermost_heavy_atom_ang": 0.4, "doubt": "Its energy was slow to settle, probably as electrons drifted into a level that the hole pulls down. So every functional's value may include some or all of that transfer, and a measured line may be split, or lie higher. ", "binding_energy_eV": {"r²SCAN": 687.63, "HSE06": 687.68, "PBEsol": null}, "why_null": {"PBEsol": "Without a hole it has no gap, and so isn't the insulator that the correction for the hole's images needs."}, "shifts": [{"from": "free NF3's F bonded to N", "eV": {"r²SCAN": -7.17, "HSE06": -7.17}, "initial-state_part_in_r²SCAN_eV": -3.37, "final-state_part_in_r²SCAN_eV": -3.8}], "in_r²SCAN": {"bader_charge_without_and_with_the_hole_e": [-0.66, -0.04], "species'_gain_of_bader_electrons_with_the_hole": 0.41, "correction_for_the_hole's_images_already_included_eV": 2.16}}, {"line": "N 1s", "atom": "N2", "which_is": "N, bonded to O of the surface", "atoms_like_it_with_itself": 1, "bond_lengths_ang": {"surface O": [1.09]}, "height_over_the_clean_face's_outermost_heavy_atom_ang": 1.5, "doubt": "Its energy was slow to settle, probably as electrons drifted into a level that the hole pulls down. So every functional's value may include some or all of that transfer, and a measured line may be split, or lie higher. The functionals differ by over 1 eV, which is far more than usual.", "binding_energy_eV": {"r²SCAN": 406.78, "HSE06": 408.35, "PBEsol": null}, "why_null": {"PBEsol": "Without a hole it has no gap, and so isn't the insulator that the correction for the hole's images needs."}, "shifts": [{"from": "free NF3's N bonded to 3 F", "eV": {"r²SCAN": -7.43, "HSE06": -6.17}, "initial-state_part_in_r²SCAN_eV": -1.07, "final-state_part_in_r²SCAN_eV": -6.36}], "in_r²SCAN": {"bader_charge_without_and_with_the_hole_e": [1.12, 0.17], "species'_gain_of_bader_electrons_with_the_hole": 1.84, "correction_for_the_hole's_images_already_included_eV": 1.92}}, {"line": "F 1s", "atom": "F3", "which_is": "F, bonded to Cu of the surface", "atoms_like_it_with_itself": 2, "bond_lengths_ang": {"surface Cu": [1.78]}, "height_over_the_clean_face's_outermost_heavy_atom_ang": 1.0, "doubt": "Its energy was slow to settle, probably as electrons drifted into a level that the hole pulls down. So every functional's value may include some or all of that transfer, and a measured line may be split, or lie higher. ", "binding_energy_eV": {"r²SCAN": 687.82, "HSE06": 687.88, "PBEsol": null}, "why_null": {"PBEsol": "Without a hole it has no gap, and so isn't the insulator that the correction for the hole's images needs."}, "shifts": [{"from": "free NF3's F bonded to N", "eV": {"r²SCAN": -6.98, "HSE06": -6.98}, "initial-state_part_in_r²SCAN_eV": -3.78, "final-state_part_in_r²SCAN_eV": -3.2}], "in_r²SCAN": {"bader_charge_without_and_with_the_hole_e": [-0.66, 0.0], "species'_gain_of_bader_electrons_with_the_hole": 0.36, "range_of_the_like_atoms'_initial-state_shifts_from_this_one_eV": [0.0, 0.1], "correction_for_the_hole's_images_already_included_eV": 2.3}}, {"line": "O 1s", "atom": "O4", "which_is": "surface O bonded to N of the species", "atoms_like_it_with_itself": 1, "bond_lengths_ang": {"species N": [1.09]}, "height_over_the_clean_face's_outermost_heavy_atom_ang": 2.6, "doubt": "Its energy was slow to settle, probably as electrons drifted into a level that the hole pulls down. So every functional's value may include some or all of that transfer, and a measured line may be split, or lie higher. The functionals differ by over 1 eV, which is far more than usual.", "binding_energy_eV": {"r²SCAN": 539.84, "HSE06": 540.91, "PBEsol": null}, "why_null": {"PBEsol": "Without a hole it has no gap, and so isn't the insulator that the correction for the hole's images needs."}, "shifts": [{"from": "the substrate's own line", "eV": {"r²SCAN": 4.11, "HSE06": 5.24}, "initial-state_part_in_r²SCAN_eV": 4.9, "final-state_part_in_r²SCAN_eV": -0.79}], "in_r²SCAN": {"bader_charge_without_and_with_the_hole_e": [-0.55, -0.4], "correction_for_the_hole's_images_already_included_eV": 2.0}}, {"line": "Cu 2p3/2", "atom": "Cu5", "which_is": "surface Cu bonded to O, and to F of the species", "atoms_like_it_with_itself": 4, "bond_lengths_ang": {"O": [1.9], "species F": [2.01]}, "height_over_the_clean_face's_outermost_heavy_atom_ang": -1.1, "doubt": "Its energy was slow to settle, probably as electrons drifted into a level that the hole pulls down. So every functional's value may include some or all of that transfer, and a measured line may be split, or lie higher. ", "binding_energy_eV": {"r²SCAN": 936.73, "HSE06": 936.87, "PBEsol": null}, "why_null": {"PBEsol": "Without a hole it has no gap, and so isn't the insulator that the correction for the hole's images needs."}, "shifts": [{"from": "the substrate's own line", "eV": {"r²SCAN": -0.67, "HSE06": -0.59}, "initial-state_part_in_r²SCAN_eV": -0.19, "final-state_part_in_r²SCAN_eV": -0.48}], "in_r²SCAN": {"bader_charge_without_and_with_the_hole_e": [0.55, 1.01], "range_of_the_like_atoms'_initial-state_shifts_from_this_one_eV": [-0.06, 0.42], "correction_for_the_hole's_images_already_included_eV": 2.03}}, {"line": "Cu 2p3/2", "atom": "Cu6", "which_is": "surface Cu bonded to O", "atoms_like_it_with_itself": 2, "bond_lengths_ang": {"O": [1.89]}, "height_over_the_clean_face's_outermost_heavy_atom_ang": -1.1, "doubt": "Its energy was slow to settle, probably as electrons drifted into a level that the hole pulls down. So every functional's value may include some or all of that transfer, and a measured line may be split, or lie higher. ", "binding_energy_eV": {"r²SCAN": 937.22, "HSE06": 937.44, "PBEsol": null}, "why_null": {"PBEsol": "Without a hole it has no gap, and so isn't the insulator that the correction for the hole's images needs."}, "shifts": [{"from": "the substrate's own line", "eV": {"r²SCAN": -0.17, "HSE06": -0.02}, "initial-state_part_in_r²SCAN_eV": -0.15, "final-state_part_in_r²SCAN_eV": -0.02}], "in_r²SCAN": {"bader_charge_without_and_with_the_hole_e": [0.34, 0.83], "range_of_the_like_atoms'_initial-state_shifts_from_this_one_eV": [0.0, 0.25], "correction_for_the_hole's_images_already_included_eV": 2.02}}], "agreement_of_the_functionals": {"shifts_whose_sign_they_agree_on": 5, "shifts_whose_sign_they_disagree_on": 0, "other_shifts_within_0.1_eV_of_zero_in_one_or_more": 1, "their_mean_span": "0.44 eV, or 10% of the shifts' mean size"}, "clean_face's_top_atoms'_binding_energies_in_r²SCAN_eV": ["O bonded to 3 Cu, 0.0 Å deep: 535.11", "Cu bonded to 2 O, 0.7 Å deep: 937.66", "O bonded to 4 Cu, 1.1 Å deep: 536.13", "Cu bonded to O, 1.2 Å deep: 937.54", "O bonded to 4 Cu, 2.5 Å deep: 535.58"], "structure": {"about": "In Å, with z along the outward normal. The atoms with lines are numbered, and the rest of the species and the slab's nearest atoms follow.", "cell_ang": [[11.965, 0.0, 0.0], [-5.982, 10.362, 0.0], [0.0, 0.0, 22.0]], "atoms": ["F1 0.00 0.00 0.00", "N2 -1.69 0.68 1.12", "F3 -1.27 2.86 0.62", "O4 -1.49 0.63 2.19", "Cu5 0.27 1.39 -1.43", "Cu6 -2.50 1.23 -1.46", "F -3.01 -1.00 0.70", "Cu -1.22 3.41 -1.07", "Cu -3.52 -1.11 -1.01", "O -4.08 1.65 -0.50", "O 1.91 2.15 -0.84", "Cu -1.04 -0.95 -1.46", "Cu -1.11 0.64 -3.23", "Cu 0.33 3.07 -3.41", "Cu -4.03 0.47 -3.46", "Cu 1.79 0.66 -3.49", "Cu -2.59 3.01 -3.47", "Cu -4.28 3.34 -1.08", "O -0.81 -2.73 -0.84", "Cu 2.07 3.88 -1.25", "Cu 3.38 1.18 -1.20", "Cu -5.63 0.89 -0.98", "O -4.14 -1.24 -2.74", "O 1.89 -1.06 -2.87", "O -1.16 4.01 -2.81", "O -4.09 2.18 -4.20", "Cu -2.32 -3.63 -1.24", "O 1.85 2.37 -4.21", "Cu 2.21 -2.28 -1.44"]}, "run_times": ["the ground state of a slab in VASP, in PBEsol and then r²SCAN and then HSE06, with its answer to a field (100 atoms): 2,937 s on 16 vCPUs (AMD EPYC).", "a core hole of a slab in VASP, in PBEsol and then r²SCAN and then HSE06, 6 runs (100 atoms): 1,914 to 2,755 s each on 16 vCPUs (AMD EPYC, Intel Xeon)."]}